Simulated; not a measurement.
{"formula": "La3Pd2Zn2Ge4", "space_group": "Immm", "property": "relaxed structure and formation energy", "method": {"name": "r²SCAN", "program": "dft", "known_error": "On alloys and other crystals with few anions or none in our tests, it missed measured formation enthalpies by 0.05 eV per atom and volumes by 1.5% on average. Its competing phases and elements may have used any of our builds. Put on one zero, their energies agreed within 0.13 meV per atom in nine of ten, but about one magnetic run in fifty ended in another state."}, "notes": ["A learned potential took the relaxation's first steps, and DFT finished it. No distortion of lower symmetry was looked for, except any that an order of spins or orbitals brings, so the crystal may be unstable against one.", "The hull is built from a list of measured and predicted phases of these elements, in the same method. Most of those were relaxed by a learned potential and then loosely by DFT, which in a few left the potential's cell as it was.", "In our tests the cohesive energies of 22 transition metals missed by 0.4 eV per atom on average, and a compound carries its elements' errors in proportion.", "The states at the Fermi level are averaged over about 0.1 eV.", "A label such as La1 counts that element's sites, in the structure's order.", "Our list of phases has no other structure of this formula, so none was compared."], "structure": {"cell": {"a": 4.193, "b": 4.352, "c": 25.848}, "sites": [["La", "2a", 0, 0, 0], ["La", "4j", 0.5, 0, 0.3538], ["Pd", "4j", 0.5, 0, 0.0957], ["Zn", "4i", 0, 0, 0.2501], ["Ge", "4i", 0, 0, 0.4514], ["Ge", "4j", 0.5, 0, 0.1924]], "relaxed_in": "r²SCAN", "before_relaxation": {"source": "a calculated one from the Open Quantum Materials Database", "space_group": "Immm", "cell": {"a": 4.178, "b": 4.391, "c": 25.99}, "sites": [["La", "2a", 0, 0, 0], ["La", "4j", 0.5, 0, 0.354], ["Pd", "4j", 0.5, 0, 0.095], ["Zn", "4i", 0, 0, 0.2505], ["Ge", "4i", 0, 0, 0.4516], ["Ge", "4j", 0.5, 0, 0.1915]]}}, "values": {"formation_energy_eV_per_atom": -0.856, "energy_above_hull_meV_per_atom": 5, "cohesive_energy_eV_per_atom": 4.35, "band_gap_eV": 0.0, "states_at_fermi_level_per_eV_per_atom": 0.43, "unenhanced_sommerfeld_coefficient_mJ_per_K2_per_mol_of_atoms": 1.02, "density_g_per_cm3": 7.4, "volume_Å3_per_atom": 21.44, "magnetic_order": "none", "dimensions_of_bonding": 3, "is_polar": false, "nearest_neighbours_Å": {"Pd–Ge": 2.49, "Zn–Ge": 2.57, "La–Pd": 3.24, "La–Ge": 3.25}, "neighbours": {"La1": "4 Pd at 3.24 Å and 8 Ge at 3.27 Å", "La2": "6 Ge (4 at 3.25 and 2 at 3.28 Å), 4 Pd at 3.29 Å and 4 Zn (2 at 3.40 and 2 at 3.46 Å)", "Pd": "3 Ge (2 at 2.49 and 1 at 2.50 Å) and 6 La (2 at 3.24 and 4 at 3.29 Å)", "Zn": "4 Ge (2 at 2.57 and 2 at 2.63 Å), 4 Zn at 3.02 Å and 4 La (2 at 3.40 and 2 at 3.46 Å)", "Ge1": "2 Pd at 2.49 Å, 1 Ge at 2.51 Å and 6 La (4 at 3.27 and 2 at 3.28 Å)", "Ge2": "1 Pd at 2.50 Å, 4 Zn (2 at 2.57 and 2 at 2.63 Å) and 4 La at 3.25 Å"}, "lowest_mixture_of_other_formulas": [{"formula": "La2PdGe3", "space_group": "Fmmm", "share_of_atoms": 0.545, "formation_energy_eV_per_atom": -0.979, "structure_is_from": "Alexandria"}, {"formula": "LaZnGe", "space_group": "P6_3/mmc", "share_of_atoms": 0.273, "formation_energy_eV_per_atom": -0.802, "structure_is_by_analogy": true}, {"formula": "PdZn", "space_group": "P4/mmm", "share_of_atoms": 0.182, "formation_energy_eV_per_atom": -0.596, "structure_is_from": "the Materials Project"}], "energy_above_that_mixture_meV_per_atom": 5}, "notes_on_the_results": {"notes": ["The formation energy is relative to double hcp La, fcc Pd (ferromagnetic in r²SCAN, unlike the real metal; the moments lower that metal by about 10 meV per Pd atom), hcp Zn and diamond Ge.", "No lower state came from starting with parallel or opposed spins."]}, "run_times": {"relaxation_and_ground_state": ["The learned potential PET-MAD, first guess at the structure, which DFT may not use (11 atoms): 16 s on 4 vCPUs (AMD EPYC).", "r²SCAN single point, 8 runs (11 atoms): from 13 s (49 k-points, spin-polarised) to 33 s (400 k-points) on 4 vCPUs (AMD EPYC), summing to 2.9 min.", "r²SCAN single point, 4 runs (22 atoms, spin-polarised, light settings): from 19 s (72 k-points) to 40 s (100 k-points) on 16 vCPUs (AMD EPYC), summing to 1.9 min.", "r²SCAN relaxation (11 atoms, 144 k-points, 5 steps): 12 s on 16 vCPUs (AMD EPYC).", "r²SCAN single point with band energies (11 atoms, 200 k-points, bands at 174 k-points): 17 s on 16 vCPUs (AMD EPYC).", "Together these used 50 vCPU-minutes."]}}